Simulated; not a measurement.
{"formula": "SrZnO2", "space_group": "Pnma", "property": "electronic permittivity and Born charges", "method": {"name": "HSE06 perturbation theory, with the ions held, on the structure from r²SCAN", "program": "dft", "known_error": "In our tests of HSE06 on 19 crystals without moments, the electronic permittivity was typically 2% from the measured one, and at worst 35% too low."}, "notes": ["The indices and the reflectance, at normal incidence, hold well below the gap and above the vibrations, and the polarisability is by Clausius and Mossotti's relation. A single permittivity is a mean over directions, and the single index and the reflectance follow from the mean electronic permittivity. The principal indices are listed lowest first, and the birefringence is their spread.", "Tensors have x along a and y in the plane of a and b, and a Born tensor is that of the atom at its site's listed position, with a row for each direction of the field. An element's sites are numbered in the structure's order.", "The structure's stability wasn't tested in HSE06.", "The remaining notes are on the crystal's structure and ground state.", "The gap in r²SCAN is typically 20 to 30% too narrow, by our tests."], "caution": "The crystal's structure or ground state is in some doubt; see the notes after the results.", "values": {"electronic_permittivity": 3.64, "refractive_index": 1.91, "principal_refractive_indices": [1.882, 1.915, 1.93], "birefringence": 0.048, "reflectance_below_the_gap": 0.098, "electronic_polarisability_Å3_per_formula_unit": 6.15, "electronic_permittivity_tensor": [[3.54, 0, 0], [0, 3.73, 0], [0, 0, 3.67]], "born_charges_e": [{"site": "Sr", "mean": 2.47, "tensor": [[2.37, 0, 0.08], [0, 2.49, 0], [0.01, 0, 2.55]]}, {"site": "Zn", "mean": 2.0, "tensor": [[1.92, 0, -0.03], [0, 2.12, 0], [-0.06, 0, 1.96]]}, {"site": "O1", "mean": -2.23, "tensor": [[-2.53, 0, -0.32], [0, -1.94, 0], [-0.12, 0, -2.21]]}, {"site": "O2", "mean": -2.24, "tensor": [[-1.75, 0, -0.02], [0, -2.67, 0], [-0.09, 0, -2.29]]}]}, "structure": {"cell": {"a": 5.818, "b": 3.337, "c": 11.331}, "sites": [["Sr", "4c", 0.1924, 0.25, 0.1311], ["Zn", "4c", 0.2935, 0.25, 0.8689], ["O", "4c", 0.049, 0.25, 0.7418], ["O", "4c", 0.2619, 0.25, 0.4585]], "relaxed_in": "r²SCAN", "starting_structure": "a measured one from the Crystallography Open Database"}, "ground_state": {"method": "r²SCAN", "program": "dft", "energy_above_hull_meV_per_atom": 0, "magnetic_order": "none"}, "notes_on_the_results": {"notes": ["The field's k-mesh was a little too coarse. So the response is corrected by two thirds of the change that r²SCAN shows from that mesh to a converged one, since HSE06's electronic permittivity changed by about that share in our tests. Uncorrected, its mean is 3.63.", "The remaining notes are on the crystal's structure and ground state.", "Learned potentials relaxed some other structures of this formula and put them higher, and DFT didn't calculate them, so one may still be lower."]}, "run_times": {"this_property": ["HSE06 single point (16 atoms, 24 k-points): 48 s on 16 vCPUs (AMD EPYC).", "HSE06 DFPT permittivity and Born charges with their ground state (16 atoms, 24 k-points): 12 min on 16 vCPUs (Intel Xeon).", "r²SCAN DFPT permittivity and Born charges with their ground state, 2 runs (16 atoms): 32 s (24 k-points) and 4.2 min (64 k-points, 288-point k-mesh for the field's response in a reduced basis) on 16 vCPUs (AMD EPYC).", "Together these used 4.8 vCPU-hours."]}}